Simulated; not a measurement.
{"series": "Crystals in I4/mmm with 1 Ca, 2 Pd and 2 X in the primitive cell: Hall coefficients", "what_changes": "the element X, and at times its site or the structure's type", "about": "These values are gathered from the members' own records, and the series may have further members that aren't given here. A pair of members is compared in the methods that have both. The methods disagree on it if two put it in opposite orders, each by more than any stated margin, and it's otherwise too close to tell if one is within that margin. Signs are counted likewise. A percentage is null where the mean size is within the margin. Agreement between methods doesn't show that they're right.", "quantities": [{"quantity": "the mean weak-field Hall coefficient at 295 K, for equal mean free paths, in 1e-10 m³/C", "methods_and_checks": ["Plane-wave PAW DFT, on perfect crystals at zero pressure, some of which may really be disordered, or stable only at another pressure or temperature. The main method is r²SCAN. Every method takes the main one's 0 K lattice. The transport is semiclassical, and the scattering isn't calculated: all states are assumed to have equal paths. The mean is a third of the Hall tensor's trace, and is negative for electrons. Our Hall coefficients missed their lab check, which was fixed beforehand for equal paths. In 15 nonmagnetic compounds at room temperature, two of them silicides and none an aluminide, the main method's differed from the measured ones by a median 59%, with one sign wrong, and 5 of 14 elements' signs were wrong too. For equal times the compounds' differed by 57%, with no sign wrong. With the phonons' own scattering they differed by 39%, with no sign wrong, in the 14 that gave a value. Most of the measurements are of films or were read off figures, and three doubtful ones were left out. Other studies of three of our worst misses, which we looked for only afterwards, differ from those used by up to tenfold and lie nearer to ours, so these figures may overstate our errors up to twofold."], "members": [{"member": "CaPd2Si2 (I4/mmm)", "note": "For a field along at least one axis, the Hall coefficient's sign depends on the scattering. In r²SCAN its bands' parts of the mean Hall coefficient for equal paths nearly cancel, so unequal scattering could change even its sign.", "r²SCAN": 0.474, "PBEsol": 0.423, "LAK": 0.497, "HSE06": 0.449, "r²SCAN with spin–orbit coupling": 0.463}, {"member": "CaPd2P2 (I4/mmm)", "note": "In HSE06 the program warned of a possible lower state, with a gap or unpaired spins, though true metals can get that warning too. None was searched for. The mean Hall coefficient's sign depends on the scattering: r²SCAN's for equal paths is the opposite of that for equal times, and so may be wrong. In r²SCAN its bands' parts of the mean Hall coefficient for equal paths nearly cancel, so unequal scattering could change even its sign.", "r²SCAN": 0.157, "PBEsol": 0.143, "LAK": 0.184, "HSE06": 0.201, "r²SCAN with spin–orbit coupling": 0.163}, {"member": "CaPd2Ge2 (I4/mmm)", "note": "In HSE06 the program warned of a possible lower state, with a gap or unpaired spins, though true metals can get that warning too. None was searched for. In r²SCAN its bands' parts of the mean Hall coefficient for equal paths nearly cancel, so unequal scattering could change even its sign.", "r²SCAN": 0.593, "PBEsol": 0.581, "LAK": 0.621, "HSE06": 0.605, "r²SCAN with spin–orbit coupling": 0.571}, {"member": "CaPd2As2 (I4/mmm)", "note": "In HSE06 the program warned of a possible lower state, with a gap or unpaired spins, though true metals can get that warning too. None was searched for. In r²SCAN its bands' parts of the mean Hall coefficient for equal paths nearly cancel, so unequal scattering could change even its sign.", "r²SCAN": -0.414, "PBEsol": -0.444, "LAK": -0.357, "HSE06": -0.44, "r²SCAN with spin–orbit coupling": -0.414}], "agreement": {"margin": 0.05, "all methods": {"on_each_member's_sign": {"agree": 4, "disagree": 0}, "on_each_pair's_order": {"agree": 6, "disagree": 0}}, "PBEsol against r²SCAN": {"on_each_member's_sign": {"agree": 4, "disagree": 0}, "on_each_pair's_order": {"agree": 6, "disagree": 0}, "mean_difference": -0.0268, "mean_absolute_difference_as_percent_of_the_mean_size": 6.5, "mean_absolute_difference_in_changes_between_members_as_percent_of_their_mean_size": 4.0}, "LAK against r²SCAN": {"on_each_member's_sign": {"agree": 4, "disagree": 0}, "on_each_pair's_order": {"agree": 6, "disagree": 0}, "mean_difference": 0.0338, "mean_absolute_difference_as_percent_of_the_mean_size": 8.2, "mean_absolute_difference_in_changes_between_members_as_percent_of_their_mean_size": 3.1}, "HSE06 against r²SCAN": {"on_each_member's_sign": {"agree": 4, "disagree": 0}, "on_each_pair's_order": {"agree": 6, "disagree": 0}, "mean_difference": 0.00125, "mean_absolute_difference_as_percent_of_the_mean_size": 6.5, "mean_absolute_difference_in_changes_between_members_as_percent_of_their_mean_size": 7.4}, "r²SCAN with spin–orbit coupling against r²SCAN": {"on_each_member's_sign": {"agree": 4, "disagree": 0}, "on_each_pair's_order": {"agree": 6, "disagree": 0}, "mean_difference": -0.00675, "mean_absolute_difference_as_percent_of_the_mean_size": 2.4, "mean_absolute_difference_in_changes_between_members_as_percent_of_their_mean_size": 2.8}}}, {"quantity": "the mean weak-field Hall coefficient at 295 K, for equal relaxation times, in 1e-10 m³/C", "methods_and_checks": ["Plane-wave PAW DFT, on perfect crystals at zero pressure, some of which may really be disordered, or stable only at another pressure or temperature. The main method is r²SCAN. Every method takes the main one's 0 K lattice. The transport is semiclassical, and the scattering isn't calculated: all states are assumed to have equal times. The mean is a third of the Hall tensor's trace, and is negative for electrons. Our Hall coefficients missed their lab check, which was fixed beforehand for equal paths. In 15 nonmagnetic compounds at room temperature, two of them silicides and none an aluminide, the main method's differed from the measured ones by a median 59%, with one sign wrong, and 5 of 14 elements' signs were wrong too. For equal times the compounds' differed by 57%, with no sign wrong. With the phonons' own scattering they differed by 39%, with no sign wrong, in the 14 that gave a value. Most of the measurements are of films or were read off figures, and three doubtful ones were left out. Other studies of three of our worst misses, which we looked for only afterwards, differ from those used by up to tenfold and lie nearer to ours, so these figures may overstate our errors up to twofold."], "members": [{"member": "CaPd2Si2 (I4/mmm)", "note": "For a field along at least one axis, the Hall coefficient's sign depends on the scattering. In r²SCAN its bands' parts of the mean Hall coefficient for equal paths nearly cancel, so unequal scattering could change even its sign.", "r²SCAN": 0.649, "PBEsol": 0.696, "LAK": 0.64, "HSE06": 0.625, "r²SCAN with spin–orbit coupling": 0.659}, {"member": "CaPd2P2 (I4/mmm)", "note": "In HSE06 the program warned of a possible lower state, with a gap or unpaired spins, though true metals can get that warning too. None was searched for. The mean Hall coefficient's sign depends on the scattering: r²SCAN's for equal paths is the opposite of that for equal times, and so may be wrong. In r²SCAN its bands' parts of the mean Hall coefficient for equal paths nearly cancel, so unequal scattering could change even its sign.", "r²SCAN": -0.334, "PBEsol": -0.352, "LAK": -0.274, "HSE06": -0.313, "r²SCAN with spin–orbit coupling": -0.273}, {"member": "CaPd2Ge2 (I4/mmm)", "note": "In HSE06 the program warned of a possible lower state, with a gap or unpaired spins, though true metals can get that warning too. None was searched for. In r²SCAN its bands' parts of the mean Hall coefficient for equal paths nearly cancel, so unequal scattering could change even its sign.", "r²SCAN": 1.18, "PBEsol": 1.24, "LAK": 1.18, "HSE06": 1.15, "r²SCAN with spin–orbit coupling": 1.17}, {"member": "CaPd2As2 (I4/mmm)", "note": "In HSE06 the program warned of a possible lower state, with a gap or unpaired spins, though true metals can get that warning too. None was searched for. In r²SCAN its bands' parts of the mean Hall coefficient for equal paths nearly cancel, so unequal scattering could change even its sign.", "r²SCAN": -0.37, "PBEsol": -0.216, "LAK": -0.451, "HSE06": -0.502, "r²SCAN with spin–orbit coupling": -0.274}], "agreement": {"margin": 0.05, "all methods": {"on_each_member's_sign": {"agree": 4, "disagree": 0}, "on_each_pair's_order": {"agree": 5, "disagree": 1}}, "PBEsol against r²SCAN": {"on_each_member's_sign": {"agree": 4, "disagree": 0}, "on_each_pair's_order": {"agree": 5, "disagree": 0, "too_close_to_tell": 1}, "mean_difference": 0.0608, "mean_absolute_difference_as_percent_of_the_mean_size": 11.0, "mean_absolute_difference_in_changes_between_members_as_percent_of_their_mean_size": 9.4}, "LAK against r²SCAN": {"on_each_member's_sign": {"agree": 4, "disagree": 0}, "on_each_pair's_order": {"agree": 5, "disagree": 0, "too_close_to_tell": 1}, "mean_difference": -0.0075, "mean_absolute_difference_as_percent_of_the_mean_size": 5.9, "mean_absolute_difference_in_changes_between_members_as_percent_of_their_mean_size": 7.7}, "HSE06 against r²SCAN": {"on_each_member's_sign": {"agree": 4, "disagree": 0}, "on_each_pair's_order": {"agree": 5, "disagree": 0, "too_close_to_tell": 1}, "mean_difference": -0.0413, "mean_absolute_difference_as_percent_of_the_mean_size": 8.2, "mean_absolute_difference_in_changes_between_members_as_percent_of_their_mean_size": 8.3}, "r²SCAN with spin–orbit coupling against r²SCAN": {"on_each_member's_sign": {"agree": 4, "disagree": 0}, "on_each_pair's_order": {"agree": 5, "disagree": 0, "too_close_to_tell": 1}, "mean_difference": 0.0392, "mean_absolute_difference_as_percent_of_the_mean_size": 7.0, "mean_absolute_difference_in_changes_between_members_as_percent_of_their_mean_size": 6.6}}}, {"quantity": "the transverse magnetoresistance at 295 K, in 10 T and for a path of 10 nm, in %", "methods_and_checks": ["Plane-wave PAW DFT, on perfect crystals at zero pressure, some of which may really be disordered, or stable only at another pressure or temperature. The main method is r²SCAN. Every method takes the main one's 0 K lattice. The transport is semiclassical, and the scattering isn't calculated: all states are assumed to have equal paths. It's a mean over three axes at right angles, and has no lab check."], "members": [{"member": "CaPd2Si2 (I4/mmm)", "r²SCAN": 1.2, "PBEsol": 1.3, "LAK": 1.2, "HSE06": 1.2, "r²SCAN with spin–orbit coupling": 1.1}, {"member": "CaPd2P2 (I4/mmm)", "note": "In HSE06 the program warned of a possible lower state, with a gap or unpaired spins, though true metals can get that warning too. None was searched for.", "r²SCAN": 0.27, "PBEsol": 0.29, "LAK": 0.26, "HSE06": 0.26, "r²SCAN with spin–orbit coupling": 0.25}, {"member": "CaPd2Ge2 (I4/mmm)", "note": "In HSE06 the program warned of a possible lower state, with a gap or unpaired spins, though true metals can get that warning too. None was searched for.", "r²SCAN": 1.2, "PBEsol": 1.2, "LAK": 1.2, "HSE06": 1.2, "r²SCAN with spin–orbit coupling": 1.1}, {"member": "CaPd2As2 (I4/mmm)", "note": "In HSE06 the program warned of a possible lower state, with a gap or unpaired spins, though true metals can get that warning too. None was searched for.", "r²SCAN": 0.49, "PBEsol": 0.55, "LAK": 0.44, "HSE06": 0.46, "r²SCAN with spin–orbit coupling": 0.47}], "agreement": {"margin": 0.01, "all methods": {"on_each_member's_sign": {"agree": 4, "disagree": 0}, "on_each_pair's_order": {"agree": 5, "disagree": 0, "too_close_to_tell": 1}}, "PBEsol against r²SCAN": {"on_each_member's_sign": {"agree": 4, "disagree": 0}, "on_each_pair's_order": {"agree": 5, "disagree": 0, "too_close_to_tell": 1}, "mean_difference": 0.045, "mean_absolute_difference_as_percent_of_the_mean_size": 5.7, "mean_absolute_difference_in_changes_between_members_as_percent_of_their_mean_size": 9.7}, "LAK against r²SCAN": {"on_each_member's_sign": {"agree": 4, "disagree": 0}, "on_each_pair's_order": {"agree": 5, "disagree": 0, "too_close_to_tell": 1}, "mean_difference": -0.015, "mean_absolute_difference_as_percent_of_the_mean_size": 1.9, "mean_absolute_difference_in_changes_between_members_as_percent_of_their_mean_size": 4.6}, "HSE06 against r²SCAN": {"on_each_member's_sign": {"agree": 4, "disagree": 0}, "on_each_pair's_order": {"agree": 5, "disagree": 0, "too_close_to_tell": 1}, "mean_difference": -0.01, "mean_absolute_difference_as_percent_of_the_mean_size": 1.3, "mean_absolute_difference_in_changes_between_members_as_percent_of_their_mean_size": 2.9}, "r²SCAN with spin–orbit coupling against r²SCAN": {"on_each_member's_sign": {"agree": 4, "disagree": 0}, "on_each_pair's_order": {"agree": 5, "disagree": 0, "too_close_to_tell": 1}, "mean_difference": -0.06, "mean_absolute_difference_as_percent_of_the_mean_size": 7.6, "mean_absolute_difference_in_changes_between_members_as_percent_of_their_mean_size": 9.1}}}]}